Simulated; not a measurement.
{"material": "amorphous SiO₂/largely crystalline HfO₂ with an oxide layer of 50% Gd and 50% Sm, at 3.6×10¹⁴ cations/cm²", "family": "thinner and thicker dipole layers between amorphous silica and largely crystalline hafnia", "design": {"dopant": "Sm", "codopant": "Gd", "share": 50, "cations": 4}, "added_cations_1e14_per_cm2": {"Gd": 1.81, "Sm": 1.81}, "method": "Learned potentials made this structure. NEP89 quenched the two films, and PET-MAD relaxed them, and then, with every mass set to 25 u, melted the middle of the stack at 5000 K, held it at 3200 K for 4.5 ps, cooled it to 1400 K in 9 ps and then to 100 K, and relaxed it. r²SCAN in VASP at 420 eV (PAW, Γ point, dipole correction) then relaxed it for up to 12 steps, towards 0.12 eV/Å. Atoms tagged 0 stayed where the potentials put them, and those tagged 2 moved as one body. A threshold shift is the vacuum step of a blank, which is the same stack with a layer of HfO₂, less this stack's. The learned potential is poor for open 4f shells, so it melted Y in place of Gd, and only the DFT relaxation tells the two apart. There Gd is trivalent, with its 4f electrons held in the core, so their levels are left out of the gap. The learned potential is poor for open 4f shells, so it melted Y in place of Sm, and only the DFT relaxation tells the two apart. There Sm is trivalent, with its 4f electrons held in the core, so their levels are left out of the gap. Our DFT code has no PAW file of Eu, Gd or Yb with 4f in the core, so VASP calculated these cells. The undoped ones are our DFT code's. The blank's layer has as many cations as this one. What HSE06 adds to the blank is taken from a blank with eight. No cell was tested for whether bonds still join the silica to the hafnia.", "check_against_measurements": "At this dose the method failed its check. With La, Al and Y, mean shifts from the blank were 0.165 V off, where predicting no shift gives 0.166, though the three came out in the measured order. From the stack with no layer, which wasn't the check's zero, they were 0.05 V off. The measured values were interpolated or scaled from other doses, and the other elements and quantities are unchecked at this one. Measured with Gd alone, in other stacks: about −0.35 V from a cap of unknown dose, though +0.11 V without the gate's silicon overlayer (Caraveo-Frescas et al., Applied Physics Letters, 2012). No measured shift was compared for Sm.", "limits": "There is no silicon channel, gate metal or fixed charge, and the layer was put at the interface by hand. The potentials have no explicit long-range electrostatics. PET-MAD's energies favour large dipoles more than r²SCAN's do, so it probably exaggerates differences between layers. The slab's free faces can set its gap. The melt's height is fixed by an assumed volume for each oxide, which the added thickness mostly repeats.", "note": "This is one small glass. Its step scatters from glass to glass by 0.6 to 1.2 V, depending on the layer, so only the mean of many is a prediction. A state's shares are of its weight inside VASP's PAW spheres, and another division would give other shares.", "caution": "Some of these results are doubtful; see the notes after them.", "zero_of_the_shifts": "The blank only adds HfO₂ to HfO₂, which should shift nothing, yet its vacuum step lies 0.21 ± 0.05 V from that of the stack with no layer, for an unknown cause. So the zero of these shifts is unsure by about that much, and those from the blank were mostly more negative than the measured ones.", "threshold_shift_of_all_cells_V": {"mean": -0.301, "standard_error": 0.076, "cells": 128, "mean_from_the_stack_with_no_layer": -0.088}, "r2SCAN": {"vacuum_step_hafnia_less_silica_eV": -1.807, "slab_gap_eV": 4.072, "highest_filled_state_shares": {"Si": 0.01, "O": 0.95, "Hf": 0.05, "Sm": 0.0, "Gd": 0.0}, "lowest_empty_state_shares": {"Si": 0.0, "O": 0.14, "Hf": 0.85, "Sm": 0.0, "Gd": 0.0}, "threshold_shift_V": -0.128, "largest_force_left_eV_per_angstrom": 0.387, "dopants": {"Gd": {"effective_coordination_number": 5.61, "oxygen_bond_angstrom": 2.293, "share_of_its_oxygens_on_Si": 0.25, "share_of_its_oxygens_on_Hf": 0.92}, "Sm": {"effective_coordination_number": 4.62, "oxygen_bond_angstrom": 2.29, "share_of_its_oxygens_on_Si": 0.7, "share_of_its_oxygens_on_Hf": 0.5}}, "Si_O_Si_bridges": 41, "oxygens_on_one_Si": 14, "O_O_bonds": 0}, "structure_from_the_learned_potentials": {"cell_angstrom": [10.5, 10.5, 28.0], "elements": "Si O O O O Si Si O O O Si O Si O O Si Si O Si Si O O O O O O O Si O O Si O O O O O O O Si O Si Si O O Si O Si O O O O Si O O O O Si O O O Si O O Si O O Si O O Si Si Si O Hf Hf O O O O O O O O Hf O Hf O O O O O Hf O Hf O Hf O O O O O Hf Hf O O Hf Hf O O O O O Hf Hf O O O O Hf Hf O O O O Hf Hf O O O O Hf Hf O O Hf Hf O Hf Hf O O O Hf O Sm O O O O Gd Sm O O Gd", "tags": "0000010110110111001010101011001011000011011001010110110111100001101001002212221211111122212121211221211122121112221111221221121112222221122122111111111111", "positions_angstrom": [[2.89, 8.423, 5.836], [7.888, 6.806, 6.184], [8.286, 2.009, 7.162], [9.665, 8.575, 5.688], [4.387, 8.602, 5.26], [7.341, 2.901, 14.378], [6.776, 9.222, 8.717], [4.212, 3.549, 9.765], [0.806, 3.253, 12.698], [8.072, 8.752, 7.853], [0.182, 9.748, 11.939], [2.114, 4.659, 10.895], [1.938, 3.24, 6.903], [7.686, 0.05, 9.26], [0.568, 5.71, 12.932], [9.125, 5.743, 10.001], [1.843, 8.073, 8.377], [3.144, 2.26, 6.423], [5.327, 8.451, 16.212], [1.388, 6.0, 6.378], [6.098, 2.066, 10.626], [4.971, 0.527, 5.671], [10.14, 9.91, 10.41], [1.742, 9.541, 5.478], [9.809, 7.111, 10.572], [8.966, 5.626, 8.372], [10.056, 4.518, 10.618], [0.725, 4.574, 11.737], [0.643, 9.047, 7.836], [0.4, 2.81, 6.599], [9.218, 0.551, 9.714], [2.182, 4.626, 6.14], [4.303, 9.274, 11.606], [7.057, 1.881, 15.624], [7.006, 9.18, 5.426], [5.868, 2.868, 6.115], [1.496, 6.551, 7.909], [10.315, 5.756, 6.08], [2.935, 8.397, 11.341], [6.218, 8.506, 10.024], [8.16, 8.385, 6.259], [7.235, 1.406, 11.562], [4.988, 9.184, 14.824], [10.125, 0.452, 6.208], [8.85, 5.644, 6.749], [0.425, 0.742, 12.504], [0.329, 9.528, 6.298], [2.375, 8.282, 9.851], [4.987, 1.571, 8.174], [7.413, 2.145, 12.968], [1.704, 9.104, 12.155], [9.874, 1.693, 7.18], [8.703, 1.569, 10.874], [6.716, 10.385, 11.891], [2.157, 7.042, 5.4], [6.568, 7.839, 12.498], [5.921, 9.02, 11.563], [2.182, 2.071, 10.82], [7.799, 5.788, 10.948], [5.635, 9.435, 7.59], [4.702, 1.822, 6.582], [6.578, 3.609, 8.476], [3.113, 8.473, 7.453], [1.61, 1.854, 12.368], [9.633, 8.852, 12.755], [1.97, 3.516, 8.488], [2.618, 3.414, 9.972], [10.328, 1.296, 8.665], [8.047, 4.34, 6.285], [5.49, 2.692, 9.283], [7.188, 3.207, 7.007], [5.518, 9.542, 5.977], [3.395, 2.195, 20.912], [10.395, 0.725, 22.305], [9.962, 5.144, 14.909], [6.891, 2.195, 20.916], [5.14, 4.682, 22.682], [5.146, 7.123, 22.733], [6.563, 9.26, 16.983], [5.147, 9.932, 22.678], [1.714, 8.73, 18.862], [3.849, 6.043, 14.537], [5.103, 8.93, 19.204], [1.715, 7.612, 16.836], [3.795, 8.477, 17.009], [10.252, 4.969, 18.471], [10.392, 4.723, 20.725], [10.389, 7.446, 20.92], [10.4, 9.974, 20.721], [6.279, 4.083, 14.312], [1.648, 9.929, 22.676], [2.262, 6.759, 13.81], [3.392, 4.723, 20.726], [3.376, 4.81, 18.606], [10.393, 2.197, 20.919], [6.664, 5.13, 18.708], [1.198, 6.091, 15.477], [3.393, 7.444, 20.922], [8.641, 4.682, 22.68], [8.398, 6.243, 18.808], [6.897, 7.442, 20.913], [1.603, 2.193, 17.518], [8.568, 7.232, 12.215], [1.55, 3.577, 19.095], [1.647, 1.871, 22.728], [3.396, 0.725, 22.303], [3.425, 10.012, 18.534], [8.639, 7.127, 22.74], [10.187, 1.096, 17.34], [8.856, 3.404, 14.913], [8.888, 3.548, 18.957], [3.399, 9.969, 20.721], [6.893, 5.976, 22.309], [8.641, 3.312, 21.207], [3.3, 3.399, 17.157], [2.03, 8.421, 14.921], [0.105, 3.617, 16.896], [7.04, 4.017, 17.146], [6.892, 0.727, 22.307], [8.643, 8.562, 21.204], [7.469, 1.43, 18.122], [1.641, 4.679, 22.681], [8.647, 9.935, 22.672], [5.176, 3.581, 19.105], [8.643, 2.587, 17.033], [1.642, 8.56, 21.204], [10.453, 8.576, 17.031], [3.206, 7.001, 12.044], [8.611, 9.205, 18.926], [5.141, 1.875, 22.735], [5.142, 3.314, 21.207], [5.146, 8.56, 21.206], [1.637, 7.121, 22.734], [6.894, 9.972, 20.724], [10.388, 5.975, 22.31], [6.659, 10.256, 18.716], [1.706, 6.014, 18.142], [1.644, 3.313, 21.205], [3.39, 5.974, 22.312], [1.71, 0.783, 18.953], [8.641, 1.875, 22.734], [6.894, 4.72, 20.725], [0.04, 10.007, 18.555], [4.936, 6.023, 18.379], [3.138, 10.277, 14.656], [4.925, 0.833, 18.387], [6.223, 7.073, 16.039], [9.452, 5.867, 16.656], [2.756, 1.468, 13.408], [8.344, 7.698, 17.168], [5.901, 6.135, 14.087], [2.784, 0.654, 16.644], [8.549, 6.223, 13.966], [5.404, 2.492, 17.094]]}, "structure_after_r2SCAN": {"cell_angstrom": [10.5, 10.5, 28.0], "elements": "Si O O O O Si Si O O O Si O Si O O Si Si O Si Si O O O O O O O Si O O Si O O O O O O O Si O Si Si O O Si O Si O O O O Si O O O O Si O O O Si O O Si O O Si O O Si Si Si O Hf Hf O O O O O O O O Hf O Hf O O O O O Hf O Hf O Hf O O O O O Hf Hf O O Hf Hf O O O O O Hf Hf O O O O Hf Hf O O O O Hf Hf O O O O Hf Hf O O Hf Hf O Hf Hf O O O Hf O Sm O O O O Gd Sm O O Gd", "tags": "0000010110110111001010101011001011000011011001010110110111100001101001002212221211111122212121211221211122121112221111221221121112222221122122111111111111", "positions_angstrom": [[2.89, 8.423, 5.836], [7.888, 6.806, 6.184], [8.286, 2.009, 7.162], [9.665, 8.575, 5.688], [4.387, 8.602, 5.26], [6.762, 3.14, 14.152], [6.776, 9.222, 8.717], [4.182, 3.584, 9.777], [0.553, 3.097, 12.542], [8.072, 8.752, 7.853], [0.142, 9.637, 11.957], [1.983, 4.607, 10.929], [1.938, 3.24, 6.903], [7.719, 0.018, 9.3], [0.382, 5.603, 12.936], [9.034, 5.791, 9.99], [1.843, 8.073, 8.377], [3.144, 2.26, 6.423], [4.585, 8.522, 16.082], [1.388, 6.0, 6.378], [6.091, 2.086, 10.56], [4.971, 0.527, 5.671], [10.243, 9.974, 10.428], [1.742, 9.541, 5.478], [9.714, 7.142, 10.604], [8.966, 5.626, 8.372], [9.898, 4.521, 10.591], [0.548, 4.503, 11.719], [0.643, 9.047, 7.836], [0.4, 2.81, 6.599], [9.237, 0.555, 9.74], [2.182, 4.626, 6.14], [4.135, 9.291, 11.512], [6.304, 2.211, 15.417], [7.006, 9.18, 5.426], [5.868, 2.868, 6.115], [1.496, 6.551, 7.909], [10.315, 5.756, 6.08], [2.898, 8.232, 11.368], [6.148, 8.551, 10.013], [8.16, 8.385, 6.259], [7.173, 1.437, 11.536], [4.294, 8.897, 14.526], [10.125, 0.452, 6.208], [8.85, 5.644, 6.749], [0.748, 0.506, 12.634], [0.329, 9.528, 6.298], [2.362, 8.113, 9.874], [4.987, 1.571, 8.174], [7.22, 2.229, 12.911], [1.527, 8.708, 12.164], [9.874, 1.693, 7.18], [8.7, 1.517, 10.951], [6.579, 10.448, 11.857], [2.157, 7.042, 5.4], [6.361, 7.953, 12.456], [5.759, 9.119, 11.507], [2.172, 2.037, 10.769], [7.644, 5.88, 10.843], [5.635, 9.435, 7.59], [4.702, 1.822, 6.582], [6.578, 3.609, 8.476], [3.113, 8.473, 7.453], [1.627, 1.888, 12.318], [9.418, 8.92, 12.698], [1.97, 3.516, 8.488], [2.583, 3.421, 9.976], [10.328, 1.296, 8.665], [8.047, 4.34, 6.285], [5.454, 2.728, 9.26], [7.188, 3.207, 7.007], [5.518, 9.542, 5.977], [2.57, 2.596, 20.648], [9.57, 1.125, 22.041], [9.507, 5.285, 14.93], [6.066, 2.595, 20.653], [4.315, 5.083, 22.418], [4.321, 7.524, 22.469], [5.724, 9.553, 16.706], [4.322, 10.332, 22.414], [0.933, 9.109, 18.657], [3.19, 6.226, 14.801], [4.294, 9.292, 18.952], [0.944, 7.952, 16.71], [3.044, 8.823, 16.787], [9.478, 5.328, 18.29], [9.567, 5.123, 20.461], [9.564, 7.847, 20.656], [9.575, 10.374, 20.457], [5.71, 4.28, 13.805], [0.822, 10.329, 22.412], [1.762, 6.948, 13.809], [2.567, 5.124, 20.462], [2.542, 5.153, 18.363], [9.568, 2.598, 20.655], [5.797, 5.56, 18.416], [0.636, 6.344, 15.416], [2.568, 7.844, 20.658], [7.816, 5.083, 22.417], [7.577, 6.581, 18.572], [6.072, 7.842, 20.65], [0.804, 2.521, 17.324], [8.309, 7.303, 12.133], [0.735, 3.919, 18.868], [0.822, 2.271, 22.464], [2.571, 1.125, 22.039], [2.632, 10.391, 18.314], [7.814, 7.527, 22.476], [9.393, 1.475, 17.148], [8.183, 3.686, 14.839], [8.116, 3.882, 18.72], [2.574, 10.369, 20.458], [6.068, 6.377, 22.045], [7.816, 3.713, 20.943], [2.446, 3.728, 16.924], [1.275, 8.639, 14.813], [-0.623, 3.976, 16.676], [6.235, 4.37, 16.935], [6.067, 1.127, 22.044], [7.818, 8.963, 20.941], [6.66, 1.743, 17.888], [0.816, 5.079, 22.417], [7.822, 10.336, 22.409], [4.348, 3.991, 18.842], [7.84, 2.923, 16.87], [0.817, 8.96, 20.941], [9.724, 8.968, 16.822], [3.264, 6.94, 12.245], [7.813, 9.561, 18.681], [4.316, 2.276, 22.471], [4.317, 3.715, 20.943], [4.321, 8.961, 20.942], [0.812, 7.522, 22.47], [6.068, 10.373, 20.46], [9.563, 6.375, 22.046], [5.857, 10.567, 18.438], [0.879, 6.376, 18.039], [0.819, 3.713, 20.941], [2.565, 6.375, 22.048], [0.905, 1.143, 18.75], [7.816, 2.276, 22.47], [6.069, 5.12, 20.462], [-0.754, 10.377, 18.324], [4.03, 6.422, 18.176], [2.597, 10.436, 14.548], [4.144, 1.179, 18.155], [5.575, 7.186, 16.064], [8.856, 6.233, 16.518], [2.792, 1.815, 13.405], [7.625, 8.031, 16.911], [5.145, 6.377, 13.845], [1.989, 0.945, 16.483], [8.251, 6.374, 13.84], [4.573, 2.848, 16.816]]}, "notes_on_the_results": {"known_limit": "Where our DFT code holds a lanthanide's 4f shell in the core, it uses pslibrary's PAW files with an added f projector. That projector was set by agreement with VASP, so a repeat in VASP isn't wholly independent. "}, "run_times": ["melt and quench of 2 cells with the learned potential PET-MAD, 64 runs (154 atoms): 2,703 to 4,880 s each on 4 vCPUs (AMD EPYC).", "r²SCAN relaxation in VASP, 128 runs (154 atoms): 825 to 3,685 s each on 16 vCPUs (AMD EPYC, Intel Xeon).", "HSE06 single point in VASP, 4 runs (154 atoms): 1,452 to 1,565 s each on 16 vCPUs (AMD EPYC)."]}